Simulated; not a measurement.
{"formula": "ZnNi4O8", "space_group": "R-3m", "property": "magnetic ground state among collinear orders", "method": {"name": "r²SCAN", "program": "dft", "known_error": "On oxides and halides that come out as metals without a U in our tests, it told rightly whether a magnet has a net moment or is an antiferromagnet in 25 of 44, and gave moments to 32 of 38 that have no magnetic order. Its competing phases and elements may have used any of our builds. Put on one zero, their energies agreed within 0.13 meV per atom in nine of ten, but about one magnetic run in fifty ended in another state."}, "notes": ["The moments are spins alone, and a site's is that within a sphere whose radius is about 0.4 of its atom's shortest bond.", "A label such as Ni1 counts that element's sites, in the structure's order.", "Plain r²SCAN's moments in the antiferromagnetic metals that we tested were about right where the measured ones are large, but 1 to 2 μB too high where those are about 2 μB or less. Plain r²SCAN also gives moments, small or large, to many metals that have no magnetic order.", "Without a U, r²SCAN can turn an insulating oxide or halide with moments into a metal."], "caution": "Some of these results are doubtful; see the notes after them.", "structure": {"cell": {"a": 5.647, "c": 14.779}, "sites": [["Zn", "3a", 0, 0, 0], ["Ni", "3b", 0, 0, 0.5], ["Ni", "9d", 0.5, 0, 0.5], ["O", "6c", 0, 0, 0.2307], ["O", "18h", 0.1548, 0.8452, 0.0992]], "relaxed_in": "r²SCAN", "starting_structure": "a calculated one from the Alexandria database"}, "values": {"magnetic_order": "antiferromagnetic", "kind_of_order_is_decided_in_this_method": true, "net_moment_μB_per_formula_unit": 0.0, "site_moments_μB": {"Ni1": [1.64, -1.64], "Ni2": [0.04, -0.04, 0.0], "O2": [0.07, -0.07]}, "list_of_orders": [{"order": "the ground state's order (spins opposed in 2/3 of the Ni1–Ni1 pairs at 5.65 Å and 2/3 at 5.91 Å)", "energy_meV_per_magnetic_atom": -19.4}, {"order": "spins opposed in 2/3 of the Ni1–Ni1 pairs at 5.65 Å and 1/3 at 5.91 Å", "energy_meV_per_magnetic_atom": -17.6}, {"order": "spins opposed in none of the Ni1–Ni1 pairs at 5.65 Å and all at 5.91 Å", "energy_meV_per_magnetic_atom": -6.7}, {"order": "parallel spins", "energy_meV_per_magnetic_atom": 0}]}, "ground_state": {"method": "r²SCAN", "program": "dft", "energy_above_hull_meV_per_atom": 31}, "notes_on_the_results": {"notes": ["By their coarse meshes of k-points, the list's energies can be several meV off.", "Spins are opposed in 2/3 of the Ni1–Ni1 pairs at 5.65 Å and in 2/3 at 5.91 Å. The spins form alternating (012) layers, 4.1 Å apart.", "This is the lowest state found from ten collinear starts. The list's distances and energies, per magnetic atom, are from rougher runs with fewer k-points, on the structure relaxed from parallel spins. With the full k-points, and relaxed only where that promised a gain, this state lies 19.9 meV per magnetic atom below parallel spins. Relaxing this order promised next to no gain, so its structure is the one to which the parallel start relaxed. The list leaves out the state without moments, which lies at +1044. The atoms that count as magnetic here are 1/4 of the Ni."]}}